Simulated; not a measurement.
{"formula": "ScFeGe", "space_group": "I4/mmm", "property": "relaxed structure and formation energy", "method": {"name": "r²SCAN", "program": "dft", "known_error": "On magnetic metals in our tests, it missed measured formation enthalpies by 0.08 eV per atom and volumes by 2% on average. Its competing phases and elements may have used any of our builds. Put on one zero, their energies agreed within 0.13 meV per atom in nine of ten, but about one magnetic run in fifty ended in another state."}, "notes": ["A learned potential took the relaxation's first steps, and DFT finished it. No distortion of lower symmetry was looked for, except any that an order of spins or orbitals brings, so the crystal may be unstable against one.", "The hull is built from a list of measured and predicted phases of these elements, in the same method. Most of those were relaxed by a learned potential and then loosely by DFT, which in a few left the potential's cell as it was.", "In our tests the cohesive energies of 22 transition metals missed by 0.4 eV per atom on average, and a compound carries its elements' errors in proportion.", "The states at the Fermi level are averaged over about 0.1 eV.", "The formation energy is relative to hcp Sc (ferromagnetic in r²SCAN, unlike the real metal; the moments lower that metal by about 40 meV per Sc atom), ferromagnetic bcc Fe and diamond Ge.", "r²SCAN puts the magnetic metals Cr, Fe and Co too low in energy beside many of their compounds, so one that has been made can seem unstable, most of all where that element is among its competing phases. In our tests, the formation energies of CoSb, Co₂P, Zr₂Co, HfCo₂, FeGe, FeSi and Cr₃Si lay about 0.1 to 0.2 eV per atom above measured ones, but those of Pt's alloys with Cr or Fe (CrPt₃, FePt, FePt₃ and Fe₃Pt) lay about as far below.", "r²SCAN can give a metal moments that are too large, or that the real one lacks, and can choose the wrong order."], "caution": "Some of these results are doubtful; see the notes after them.", "structure": {"cell": {"a": 3.776, "c": 13.909}, "sites": [["Sc", "4e", 0, 0, 0.1698], ["Fe", "4c", 0, 0.5, 0], ["Ge", "4e", 0, 0, 0.3753]], "relaxed_in": "r²SCAN", "before_relaxation": {"source": "a calculated one from the Open Quantum Materials Database", "space_group": "I4/mmm", "cell": {"a": 3.917, "c": 12.655}, "sites": [["Sc", "4e", 0, 0, 0.1476], ["Fe", "4c", 0, 0.5, 0], ["Ge", "4e", 0, 0, 0.3824]]}}, "values": {"formation_energy_eV_per_atom": -0.552, "energy_above_hull_meV_per_atom": 45, "cohesive_energy_eV_per_atom": 4.74, "band_gap_eV": 0.0, "states_at_fermi_level_per_eV_per_atom": 0.72, "unenhanced_sommerfeld_coefficient_mJ_per_K2_per_mol_of_atoms": 1.71, "density_g_per_cm3": 5.81, "volume_Å3_per_atom": 16.53, "magnetic_order": "antiferromagnetic", "kind_of_order_is_decided_in_this_method": false, "net_moment_μB_per_formula_unit": 0.0, "dimensions_of_bonding": 3, "is_polar": false, "nearest_neighbours_Å": {"Fe–Ge": 2.56, "Sc–Ge": 2.74}, "neighbours": {"Sc": "5 Ge (4 at 2.74 and 1 at 2.86 Å), 4 Fe at 3.02 Å and 4 Sc at 3.48 Å", "Fe": "4 Ge at 2.56 Å, 4 Fe at 2.67 Å and 4 Sc at 3.02 Å [cuboctahedron]", "Ge": "4 Fe at 2.56 Å and 5 Sc (4 at 2.74 and 1 at 2.86 Å)"}, "shortest_distances_of_other_pairs_Å": {"Ge–Ge": 3.47}, "lowest_mixture_of_other_formulas": [{"formula": "ScGe", "space_group": "Cmcm", "share_of_atoms": 0.667, "formation_energy_eV_per_atom": -0.895, "structure_is_from": "the Materials Project"}, {"formula": "Fe", "share_of_atoms": 0.333}], "energy_above_that_mixture_meV_per_atom": 45}, "notes_on_the_results": {"notes": ["Another structure of this formula, one built by analogy with a form of ScNiGe, in space group Pnma, lies 32 meV per atom below the crystal. That structure has a formation energy of −0.584 eV per atom and 16.3 Å³ per atom, and is listed with 12 atoms in its primitive cell. On its own mesh of k-points, that structure's gap is zero in r²SCAN.", "Another structure of this formula, one from the Materials Project in space group P-62m, lies 22 meV per atom below the crystal.", "The magnetic order is undecided, since the lowest states are too close to rank with confidence."]}, "run_times": {"relaxation_and_ground_state": ["The learned potential PET-OMat, first guess at the structure, which DFT may not use (6 atoms): 8 s on 4 vCPUs (AMD EPYC).", "r²SCAN single point, 18 runs: from 6 s (6 atoms, 400 k-points, light settings) to 69 s (12 atoms, 200 k-points, spin-polarised, light settings) on 4 vCPUs (Intel Xeon), summing to 6.4 min.", "r²SCAN single point, 4 runs (spin-polarised): from 21 s (24 atoms, 144 k-points, light settings) to 28 s (24 atoms, 128 k-points, light settings) on 16 vCPUs, summing to 95 s.", "r²SCAN relaxation, 6 runs (spin-polarised): from 5 s (6 atoms, 400 k-points, 2 steps) to 2.2 min (24 atoms, 96 k-points, 9 steps) on 16 vCPUs, summing to 3.8 min.", "r²SCAN relaxation, 2 runs (6 atoms, 400 k-points): 8 s (2 steps) and 28 s (8 steps) on 4 vCPUs (Intel Xeon).", "r²SCAN single point with band energies (12 atoms, 486 k-points, bands at 130 k-points, spin-polarised): 21 s on 16 vCPUs (AMD EPYC).", "Together these used 2.0 vCPU-hours."]}}